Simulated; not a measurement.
{"property": "binding of a point defect to a dislocation", "host": "GaP", "host_structure": "zinc-blende", "dislocation": "30° Shockley partial", "burgers_vector": "1/6⟨112⟩, 2.23 Å long", "line": "⟨110⟩", "glide_plane": "{111}", "core": "Ga core", "form": "glide set, with its core atoms paired along the line", "defect": "C in place of P", "series": ["Substitutes for P, and its vacancy, at the 30° Shockley partial (Ga core) in GaP, by defect", "C in place of P at the dislocations of GaP, by dislocation"], "definition": "The defect's energy in the perfect crystal less that at its best place found at the core, each over the same cell without it, so that a positive value means attraction. The defect is defined by the atoms added and removed, and may take any shape. The main value has the Fermi level at the middle of each method's own gap, and on each side the charge that HSE06 makes stable there, among those found. The cores' own bands keep their filling.", "cell": "A periodic cell of 576 atoms, 15.4 Å long along the line, has two straight dislocations of opposite sign, joined by a ribbon of intrinsic stacking fault. Each lies 19 Å from the nearest other, and the cell was strained to cancel its mean stress, except along the line. The two cores are chemically unlike, and can carry opposite charges, which shifts each one's electrostatic potential. One dislocation takes the defect.", "method": "Plane-wave PAW DFT in our DFT code, at 0 K, with no vibrations or spin–orbit coupling. Every run has a cutoff of 330 eV (the middle of its fade, and below the program's default for many elements) and Gaussian smearing of 0.01 eV. r²SCAN relaxed the structures, at its own lattice. The values in HSE06 and a dielectric-dependent r²SCAN hybrid (10.7% exact exchange, which is 1/ε∞ in r²SCAN) are single points on those. Each supercell's energy follows our DFT code's search for lower electronic states, magnetic ones included. The reference is a perfect supercell of 576 atoms with the same length along the line. Forces are under 0.02 eV/Å, at the k-point (¼, ¼, ¼). Charged cells have Kumagai and Oba's correction, with r²SCAN's static permittivity (a mean of 11.4), and the two cells are aligned by the potential at the atoms farthest from the cores. A charge counts only where our own test finds its carriers bound to the defect, and not spread through the cell or along a core. A carrier that only a hybrid's own relaxation would trap is missed.", "search": "At the core the learned potential PET-MAD made 68 relaxations, from unlike sites and from random leaps. At each charge of the main search another learned potential relaxed 47 starts. DFT relaxed 26 structures: the lowest of those and some sites picked for their strain or bonding, and at other charges its own lowest and some with a bond opened. The perfect crystal was searched likewise, with 3 in DFT.", "known_errors": "This kind of calculation missed its small check against measurements. In Si, r²SCAN binds neutral O 44% and neutral B 90% more strongly than measured, and neutral Au 53% more weakly, though measurements average over sites. A weaker check of sites, mostly against images of nitride alloys, passed with 9 of 10: in eight cases in GaN, AlN and diamond (four from one experiment) r²SCAN puts the solute on the observed side of the core, as its size alone would, and in GaN it picks the dislocation that gathers more Al, but not the one that gathers more Mg. Binding energies in other hosts, and the charge levels, are unchecked. In 15 repeats, a cell with 1.8 times the atoms changed r²SCAN's binding by 0.025 eV (3%) on average, and by up to 0.08 eV (20%) for a charged dopant in GaAs. In 5, a longer line changed it by 0.016 eV (1%) on average. In 29 random cases, two searches from different seeds, one twice as wide and neither with exchanges of atoms, gave main values within 0.05 eV in 25. For a vacancy and an interstitial in SiC they differed by 0.6 and 0.7 eV (19 and 66%). In 6 cases the energy at some charge differed by over 0.1 eV, so the other charges and the levels are less sure. On 67 bindings in 14 semiconductors, r²SCAN in VASP differed by 0.024 eV (2%) on average, and at most by 0.18 eV (43%), for Cu in InP. That leaves out five in which VASP ended in another spin state, and those in which it gave no value. In 58 tests of r²SCAN, PBEsol and RPBE on small cells, these settings gave forces within 0.5% of those at 600 eV with the default cores.", "doubts": ["A charged defect's binding here includes the electrostatic potential of a charged line, which depends on the distance to the other core, and in a real crystal on its screening.", "Some of these results are doubtful; see the notes after them."], "charge": {"at_the_core": 1, "in_the_perfect_crystal": -1}, "binding_energy_eV": {"r²SCAN": -0.13, "HSE06": 0.09, "dielectric-dependent r²SCAN hybrid": -0.02}, "agreement": "They disagree on the sign. They span 0.22 eV, or 275% of their mean size.", "by_charge": {"+3": {"r²SCAN at the core": "4 Ga at 1.94–2.04 Å, 0.0 μB, but not stable while the clean core is neutral, so the core itself may hold these carriers", "r²SCAN in the perfect crystal": "not calculated"}, "+2": {"r²SCAN at the core": "4 Ga at 1.94–2.04 Å, 1.0 μB, but not stable while the clean core is neutral, so the core itself may hold these carriers", "r²SCAN in the perfect crystal": "not calculated"}, "+1": {"r²SCAN at the core": "4 Ga at 1.94–2.05 Å, 0.0 μB", "r²SCAN in the perfect crystal": "leaves holes in a band"}, "0": {"r²SCAN at the core": "4 Ga at 1.98–2.03 Å, 1.0 μB", "r²SCAN in the perfect crystal": "leaves holes in a band"}, "−1": {"r²SCAN at the core": "4 Ga at 2.00–2.02 Å, 0.0 μB", "r²SCAN in the perfect crystal": "4 Ga at 2.03 Å, 0.0 μB", "binding_eV": {"r²SCAN": 0.09, "HSE06": 0.09}}}, "charge_levels": {"about": "Transitions between the charges that count, in eV above the perfect crystal's valence edge, so with no shallow, hydrogen-like ones. HSE06 has only the charges that r²SCAN makes stable in or near its gap, at the core or in the crystal. The core's are given only within the window in which the clean core stays neutral, as judged by the clean array's bands and by opening a bond to trap two carriers.", "r²SCAN": {"crystal's_gap": 1.85, "in_the_perfect_crystal": "none found", "window": [0.42, 1.47], "at_the_core": {"+1/−1": 0.81}, "binding_eV_with_the_Fermi_level_at_the_window's_ends": [0.88, 0.09]}, "HSE06": {"crystal's_gap": 2.23, "in_the_perfect_crystal": "none found", "window": [0.71, 1.96], "at_the_core": {"+1/−1": 1.12}, "binding_eV_with_the_Fermi_level_at_the_window's_ends": [0.9, 0.09]}}, "by_place": {"about": "r²SCAN's binding at each unlike place that it relaxed, with the charge −1 there and in the perfect crystal. It leaves out 1 where the defect didn't hold that charge or the other dislocation changed, which may be lower.", "columns": ["x from the core's middle (Å)", "y", "the clean site's volume (% over the crystal's)", "nearest atoms", "binding (eV)"], "rows": [[-1.0, 6.1, -2.5, "4 Ga at 2.00–2.02 Å", 0.09], [8.5, -9.8, 0.0, "4 Ga at 2.03 Å", 0.01, "between the dislocations"], [-5.3, -0.3, -0.7, "4 Ga at 2.01–2.04 Å", -0.05], [0.1, 3.0, -0.7, "4 Ga at 1.99–2.03 Å", -0.1], [2.2, -0.3, 0.2, "4 Ga at 2.01–2.03 Å", -0.21], [-1.9, -0.2, 7.9, "4 Ga at 2.02–2.06 Å", -0.48], [-0.5, -3.3, 4.5, "4 Ga at 2.01–2.11 Å", -0.5], [2.0, -0.2, 8.5, "4 Ga at 2.03–2.06 Å", -0.55]]}, "structures_in_r²SCAN": {"about": "Of the main states. Atoms are given in Å from the guest, with z along the line, and at the core y normal to {111}. The crystal's nearest neighbours are 2.36 Å apart. A Löwdin charge depends on its basis, and suits only a comparison of the two places.", "clean_core": {"period_ang": 7.71, "in_7.71_ang_of_line": {"rings_of_3_4_5_or_7_atoms": {"5": 3}, "atoms_without_their_four_usual_neighbours": {"Ga bonded to 1 Ga and 3 P": 2}}, "shortest_and_longest_bonds_ang": {"Ga–P": [2.32, 2.46], "Ga–Ga": [2.48, 2.48]}, "least_and_greatest_bond_angle_deg": [88, 128]}, "at_the_core": {"ang_from_the_core's_middle": 3.0, "side": "the extra half-plane's (compressed)", "clean_site's_Voronoi_volume_percent_over_the_crystal's": -0.3, "clean_site's_neighbours": {"Ga": 4}, "electron's_potential_energy_at_the_clean_site_over_the_far_atoms'_eV": 0.41, "nearest_atoms": "4 Ga at 1.94–2.05 Å", "ang_off_its_site": 0.06, "host_atoms_that_moved_over_0.3_bonds": 2, "Lowdin_charge_e": -0.78, "moment_added_to_the_cell_muB": 0.0, "charge_correction_eV": 0.07, "atoms": ["C 0.00 0.00 0.00", "Ga -0.03 -1.94 -0.01", "Ga -0.99 0.65 -1.63", "Ga 1.91 0.64 -0.14", "Ga -0.96 0.62 1.70", "P 3.19 -0.11 1.69", "P -3.22 -0.12 -1.71", "P -1.09 3.00 -1.89", "P -1.09 2.99 1.91", "P 2.19 3.00 -0.12", "P 1.87 -3.23 -0.49", "P -1.93 -3.23 0.39", "P -0.05 -0.03 3.79", "P 0.00 0.01 -3.79", "P 3.20 -0.10 -2.09", "P -3.21 -0.12 2.08", "Ga 3.03 -2.46 1.53"]}, "in_the_perfect_crystal": {"nearest_atoms": "4 Ga at 2.03 Å", "ang_off_its_site": 0.0, "host_atoms_that_moved_over_0.3_bonds": 0, "Lowdin_charge_e": -0.76, "moment_added_to_the_cell_muB": 0.0, "charge_correction_eV": 0.06, "atoms": ["C 0.00 0.00 0.00", "Ga 0.00 -2.03 0.00", "Ga 1.91 0.68 0.00", "Ga -0.95 0.68 1.66", "Ga -0.95 0.67 -1.66", "P 1.09 -3.09 1.88", "P 1.09 -3.09 -1.88", "P 3.27 0.01 1.88", "P 3.27 0.01 -1.88", "P -2.17 -3.09 0.00", "P -3.26 0.01 1.90", "P -1.09 3.08 -1.90", "P 2.19 3.08 0.00", "P -1.09 3.08 1.90", "P -3.27 0.01 -1.90", "P -0.01 0.01 3.79", "P -0.01 0.01 -3.79"]}}, "notes_on_the_results": {"doubts": ["r²SCAN's value is between the two unlike charges that HSE06 makes stable. Between its own stable charges it's 0.09 eV."]}, "run_times": ["r²SCAN relaxation of the host alone in the dipole's cell, with a search for lower electronic states, in our DFT code (576 atoms): 46 s on one H200.", "a search of a defect's sites and shapes, with the learned potential PET-MAD, 2 runs (576 atoms): 121 to 225 s each on 16 vCPUs (AMD EPYC, Intel Xeon).", "r²SCAN relaxation of the defect in the dipole's cell, with a search for lower electronic states, in our DFT code, 26 runs (576 atoms): 41 to 123 s each on one H100.", "relaxations with a learned potential, and not DFT, 8 runs (576 atoms): 2 to 12 s each on one shared H100.", "r²SCAN relaxation of the host after the guest has left, in the dipole's cell, with a search for lower electronic states, in our DFT code, 3 runs (576 atoms): 50 to 73 s each on one H100.", "HSE06 single point of the defect in the dipole's cell, with a search for lower electronic states, in our DFT code, 3 runs (576 atoms): 88 to 91 s each on one H100.", "HSE06 single point of the host alone in the dipole's cell, with a search for lower electronic states, in our DFT code (576 atoms): 86 s on one H100.", "r²SCAN relaxation of carriers that the clean core traps, in the dipole's cell, with a search for lower electronic states, in our DFT code, 2 runs (576 atoms): 43 to 76 s each on one H100.", "HSE06 single point of carriers that the clean core traps, in the dipole's cell, with a search for lower electronic states, in our DFT code (576 atoms): 87 s on one H100.", "dielectric-dependent r²SCAN hybrid single point of the defect in the dipole's cell, with a search for lower electronic states, in our DFT code (576 atoms): 116 s on one H100.", "dielectric-dependent r²SCAN hybrid single point of the host alone in the dipole's cell, with a search for lower electronic states, in our DFT code (576 atoms): 116 s on one H200.", "r²SCAN relaxation of the host alone in the perfect supercell, with a search for lower electronic states, in our DFT code (576 atoms): 35 s on one H200.", "r²SCAN relaxation of the defect in the perfect supercell, with a search for lower electronic states, in our DFT code, 3 runs (576 atoms): 42 to 85 s each on one H100.", "HSE06 single point of the defect in the perfect supercell, with a search for lower electronic states, in our DFT code (576 atoms): 93 s on one H100.", "HSE06 single point of the host alone in the perfect supercell, with a search for lower electronic states, in our DFT code (576 atoms): 79 s on one H200.", "dielectric-dependent r²SCAN hybrid single point of the defect in the perfect supercell, with a search for lower electronic states, in our DFT code (576 atoms): 122 s on one H100.", "dielectric-dependent r²SCAN hybrid single point of the host alone in the perfect supercell, with a search for lower electronic states, in our DFT code (576 atoms): 112 s on one H200."]}